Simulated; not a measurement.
{"series": "A free film of polar orthorhombic (Pca2₁) ZrO2 with (111) faces, 5 layers of cations thick, at +1.5% biaxial strain", "what_changes": "what cancels the polarisation's bound charge", "about": "These values are gathered from the members' own records, and the series may have further members that aren't given here. A pair of members is compared in the methods that have both. The methods disagree on it if two put it in opposite orders, each by more than any stated margin, and it's otherwise too close to tell if one is within that margin. Signs are counted likewise. A percentage is null where the mean size is within the margin. Agreement between methods doesn't show that they're right.", "quantities": [{"quantity": "the film's gap, in eV", "methods_and_checks": [{"for": ["nothing"], "about": "Single points, in VASP unless another code is named, on r²SCAN+rVV10 structures that the learned potential PET-MAD searched, at 0 K with static nuclei. One-shot HSE06 is HSE06's energy and levels on r²SCAN+rVV10's orbitals, without self-consistency. The crystals' ionisation energies in HSE06, one-shot or self-consistent, against 9 from photoemission on oxides and GaN: 7% off on average (our mark is 10%), and 3 are too large in size; the changes between them are 71% off (mark 50%), and 24 of 27 go the right way. This missed our marks. A search with twice the effort, from another seed, found a lower form, by over 0.02 J/m², in 0 of 40 bare films that keep their phase. The largest gain was 0.00 J/m², or 0% of their mean surface energy. The records give the forms so found, but a film with no such start may have missed as much. One-shot gaps are wider than self-consistent ones by 10% in TiO2, 32% in CeO2, and within 5% of them in our other compounds that had both."}, {"for": ["1 × (OH⁻ added on the polarisation's positive face and H⁺ added on its negative one)"], "about": "Single points, in VASP unless another code is named, on r²SCAN+rVV10 structures that the learned potential PET-MAD searched, at 0 K with static nuclei. One-shot HSE06 is HSE06's energy and levels on r²SCAN+rVV10's orbitals, without self-consistency. The crystals' ionisation energies in HSE06, one-shot or self-consistent, against 9 from photoemission on oxides and GaN: 7% off on average (our mark is 10%), and 3 are too large in size; the changes between them are 71% off (mark 50%), and 24 of 27 go the right way. This missed our marks. A search with twice the effort, from another seed, found a lower form, by over 0.02 J/m², in 3 of 34 films with an ending or moved ions that keep their phase. The largest gain was 0.09 J/m², or 8% of their mean surface energy. The records give the forms so found, but a film with no such start may have missed as much. With hydrogen on the faces, the levels depend on which of several nearly tied arrangements is lowest. In 33 of our first 94 watered films with several forms, those within 0.1 eV of each other differed by over 0.5 eV in the vacuum's step, and by up to 1.9 eV, or 30% of an ionisation energy. One-shot gaps are wider than self-consistent ones by 10% in TiO2, 32% in CeO2, and within 5% of them in our other compounds that had both."}], "members": [{"member": "nothing", "note": "Its faces have over 11 μC/cm² of uncancelled charge.", "r²SCAN+rVV10": 3.05, "one-shot HSE06": 4.24}, {"member": "1 × (OH⁻ added on the polarisation's positive face and H⁺ added on its negative one)", "r²SCAN+rVV10": 4.0, "one-shot HSE06": 5.23}], "agreement": {"margin": 0.05, "one-shot HSE06 against r²SCAN+rVV10": {"on_each_member's_sign": {"agree": 2, "disagree": 0}, "on_each_pair's_order": {"agree": 1, "disagree": 0}, "mean_difference": 1.21, "mean_absolute_difference_as_percent_of_the_mean_size": 34.3, "mean_absolute_difference_in_changes_between_members_as_percent_of_their_mean_size": 4.2}}}, {"quantity": "the vacuum's level beside the polarisation's negative face, over that beside its positive one, in eV", "methods_and_checks": [{"for": ["nothing"], "about": "Single points, in VASP unless another code is named, on r²SCAN+rVV10 structures that the learned potential PET-MAD searched, at 0 K with static nuclei. One-shot HSE06 is HSE06's energy and levels on r²SCAN+rVV10's orbitals, without self-consistency. It hasn't been checked against measurements. A search with twice the effort, from another seed, found a lower form, by over 0.02 J/m², in 0 of 40 bare films that keep their phase. The largest gain was 0.00 J/m², or 0% of their mean surface energy. The records give the forms so found, but a film with no such start may have missed as much."}, {"for": ["1 × (OH⁻ added on the polarisation's positive face and H⁺ added on its negative one)"], "about": "Single points, in VASP unless another code is named, on r²SCAN+rVV10 structures that the learned potential PET-MAD searched, at 0 K with static nuclei. One-shot HSE06 is HSE06's energy and levels on r²SCAN+rVV10's orbitals, without self-consistency. It hasn't been checked against measurements. A search with twice the effort, from another seed, found a lower form, by over 0.02 J/m², in 3 of 34 films with an ending or moved ions that keep their phase. The largest gain was 0.09 J/m², or 8% of their mean surface energy. The records give the forms so found, but a film with no such start may have missed as much. With hydrogen on the faces, the levels depend on which of several nearly tied arrangements is lowest. In 33 of our first 94 watered films with several forms, those within 0.1 eV of each other differed by over 0.5 eV in the vacuum's step, and by up to 1.9 eV, or 30% of an ionisation energy."}], "members": [{"member": "nothing", "note": "Its faces have over 11 μC/cm² of uncancelled charge.", "r²SCAN+rVV10": 1.18, "r²SCAN": 1.19, "PBEsol": 1.07, "LDA": 1.08}, {"member": "1 × (OH⁻ added on the polarisation's positive face and H⁺ added on its negative one)", "r²SCAN+rVV10": -0.52, "r²SCAN": -0.53, "PBEsol": -0.48, "LDA": -0.48}], "agreement": {"margin": 0.05, "all methods": {"on_each_member's_sign": {"agree": 2, "disagree": 0}, "on_each_pair's_order": {"agree": 1, "disagree": 0}}, "r²SCAN against r²SCAN+rVV10": {"on_each_member's_sign": {"agree": 2, "disagree": 0}, "on_each_pair's_order": {"agree": 1, "disagree": 0}, "mean_difference": 0.0, "mean_absolute_difference_as_percent_of_the_mean_size": 1.2, "mean_absolute_difference_in_changes_between_members_as_percent_of_their_mean_size": 1.2}, "PBEsol against r²SCAN+rVV10": {"on_each_member's_sign": {"agree": 2, "disagree": 0}, "on_each_pair's_order": {"agree": 1, "disagree": 0}, "mean_difference": -0.035, "mean_absolute_difference_as_percent_of_the_mean_size": 8.8, "mean_absolute_difference_in_changes_between_members_as_percent_of_their_mean_size": 8.8}, "LDA against r²SCAN+rVV10": {"on_each_member's_sign": {"agree": 2, "disagree": 0}, "on_each_pair's_order": {"agree": 1, "disagree": 0}, "mean_difference": -0.03, "mean_absolute_difference_as_percent_of_the_mean_size": 8.2, "mean_absolute_difference_in_changes_between_members_as_percent_of_their_mean_size": 8.2}}}, {"quantity": "the polar shift in the film's middle, as a percentage of the crystal's", "methods_and_checks": [{"for": ["nothing"], "about": "Single points, in VASP unless another code is named, on r²SCAN+rVV10 structures that the learned potential PET-MAD searched, at 0 K with static nuclei. One-shot HSE06 is HSE06's energy and levels on r²SCAN+rVV10's orbitals, without self-consistency. It hasn't been checked against measurements. A search with twice the effort, from another seed, found a lower form, by over 0.02 J/m², in 0 of 40 bare films that keep their phase. The largest gain was 0.00 J/m², or 0% of their mean surface energy. The records give the forms so found, but a film with no such start may have missed as much."}, {"for": ["1 × (OH⁻ added on the polarisation's positive face and H⁺ added on its negative one)"], "about": "Single points, in VASP unless another code is named, on r²SCAN+rVV10 structures that the learned potential PET-MAD searched, at 0 K with static nuclei. One-shot HSE06 is HSE06's energy and levels on r²SCAN+rVV10's orbitals, without self-consistency. It hasn't been checked against measurements. A search with twice the effort, from another seed, found a lower form, by over 0.02 J/m², in 3 of 34 films with an ending or moved ions that keep their phase. The largest gain was 0.09 J/m², or 8% of their mean surface energy. The records give the forms so found, but a film with no such start may have missed as much. With hydrogen on the faces, the levels depend on which of several nearly tied arrangements is lowest. In 33 of our first 94 watered films with several forms, those within 0.1 eV of each other differed by over 0.5 eV in the vacuum's step, and by up to 1.9 eV, or 30% of an ionisation energy."}], "members": [{"member": "nothing", "note": "Its faces have over 11 μC/cm² of uncancelled charge.", "r²SCAN+rVV10": 70.0}, {"member": "1 × (OH⁻ added on the polarisation's positive face and H⁺ added on its negative one)", "r²SCAN+rVV10": 107.0}]}]}